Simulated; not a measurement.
{"formula": "FeVAsO6", "space_group": "P4_2nm", "property": "band gap and magnetic moments under pressure", "method": {"name": "r²SCAN+U (U = 2.5 eV on Fe and 1 eV on V), from cells of slightly less and more volume with the shape and atoms relaxed, at 0 K", "program": "dft", "known_error": "In our tests of r²SCAN on nine mostly stiff crystals without moments, the gap's dE/d ln V was on average 1.0 eV from the measured one and its dE/dP 7 meV per GPa, though a soft crystal's error per GPa can be many times that, and those tests say nothing of a magnet's slopes."}, "notes": ["The remaining notes are on the crystal's structure and ground state.", "In our tests on oxides, the gap in r²SCAN with a U missed measured ones by 0.5 eV on average, and was about as often too wide as too narrow.", "r²SCAN+U can choose the wrong magnetic order, or give one to a crystal that really has none."], "caution": "Some of these results are doubtful; see the notes after them.", "values": {"gap_slope_with_pressure_meV_per_GPa": 3.6, "gap_slope_with_log_volume_eV": -0.85, "least_direct_gap_slope_with_log_volume_eV": -0.83, "log_moment_slope_with_log_volume": 0.19, "hydrostatic_bulk_modulus_GPa": 237}, "structure": {"cell": {"a": 4.467, "c": 8.793}, "sites": [["Fe", "2a", 0, 0, 0], ["V", "2a", 0, 0, 0.3298], ["As", "2a", 0, 0, 0.6626], ["O", "4c", 0.1858, 0.1858, 0.5016], ["O", "4c", 0.1973, 0.1973, 0.817], ["O", "4c", 0.2103, 0.2103, 0.1657]], "relaxed_in": "r²SCAN+U (U = 2.5 eV on Fe and 1 eV on V)", "starting_structure": "a guess, made by putting other elements into another crystal's structure, and relaxing or resizing it with learned potentials"}, "ground_state": {"method": "r²SCAN+U", "program": "dft", "energy_above_hull_meV_per_atom": 4, "band_gap_eV": 1.62, "magnetic_order": "antiferromagnetic"}, "notes_on_the_results": {"notes": ["With 2% less and more volume (steps of 0.02 in ln V), and the shape and atoms relaxed, in the same magnetic order, the pressure changes by +4.98 and −4.51 GPa, which is a bulk modulus of 237 GPa. Each 1% of volume changes a by 0.39% and c by 0.23%.", "The r²SCAN+U gap changes by +16 meV when squeezed and by −18 meV when stretched, so dE/d ln V is −0.85 eV and dE/dP is 3.6 meV per GPa.", "The least direct gap changes by +15 meV when squeezed and by −18 meV when stretched, so its dE/d ln V is −0.83 eV and its dE/dP is 3.5 meV per GPa.", "The integral of the spin density's size, which is 0.66 μB per atom, changes by −0.37% when squeezed and by +0.38% when stretched, so d ln m/d ln V is 0.19.", "A slope of under 1 eV in the volume is within the method's error, so even its sign is unsure."]}, "run_times": {"this_property": ["r²SCAN+U relaxation in a fixed cell, 5 runs (36 atoms, 147 k-points, spin-polarised): from 23 s (1 step) to 80 s (5 steps) on 16 vCPUs, summing to 5.1 min.", "r²SCAN+U single point with band energies, 3 runs (36 atoms, 147 k-points, bands at 34 k-points, spin-polarised): 45 to 59 s each on 16 vCPUs (Intel Xeon), summing to 2.6 min.", "Together these used 2.1 vCPU-hours."]}}